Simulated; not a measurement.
{"formula": "BiWO4F", "space_group": "C2/m", "property": "lattice thermal conductivity", "of": {"temperature_K": 600}, "method": {"name": "the phonons' Boltzmann equation by relaxation times, with three-phonon and isotope scattering, and wave-like tunnelling between branches, on forces from r²SCAN", "program": "The DFT code and phono3py 4.13, with our own scripts for the force constants", "known_error": "In our tests near 300 K, some in PBEsol, crystals that were too anharmonic for this method or had imaginary modes came out at 0.3 to 4 times the measured value."}, "notes": ["The crystal is taken as perfectly ordered, and any mixing of its elements on one kind of site, as in a solid solution, would usually lower the conductivity, and greatly if their masses differ widely.", "Wavevectors q are in the reciprocal axes of the conventional cell.", "The vibrations are calculated without spin–orbit coupling, which can shift them with such heavy atoms.", "The remaining notes are on the crystal's structure and ground state.", "With spin–orbit coupling a gap in r²SCAN is usually too narrow, so it needn't be nearer the real one than the gap without."], "caution": "Some of these results are doubtful; see the notes after them.", "values": {"conductivity_W_per_m_K": null}, "structure": {"cell": {"a": 9.812, "b": 7.468, "c": 7.184, "beta": 107.96}, "sites": [["Bi", "4i", 0.2009, 0, 0.1318], ["W", "4i", 0.3493, 0, 0.7108], ["O", "4i", 0.25, 0, 0.4574], ["O", "4i", 0.4665, 0, 0.2572], ["O", "8j", 0.1946, 0.3103, 0.1673], ["F", "4i", 0.0105, 0, 0.8266]], "relaxed_in": "r²SCAN", "starting_structure": "a calculated one from the Alexandria database"}, "ground_state": {"method": "r²SCAN", "program": "dft", "energy_above_hull_meV_per_atom": 41, "magnetic_order": "none"}, "notes_on_the_results": {"notes": ["The conductivity isn't settled, since the fitted force constants give imaginary phonons, among them one of 7i cm⁻¹ at q = (1/6, 0, −1/6) (in the Brillouin zone of C2/m), moving the atoms mostly along b, with 37% of its kinetic energy on W, 37% on Bi and 21% on O, which may be the fit's error or a real instability.", "With the imaginary modes simply left out, phono3py gives 0.78 W/(m K) at 600 K, as a mean over directions, with principal values from 0.65 to 0.86. That is by relaxation times and tunnelling, and without four-phonon scattering. It may be far off, and counts as no value. In our test in DFT, five real crystals with modes of up to 110i cm⁻¹ came out at 0.3 to 1.9 times their measured conductivities.", "A separate calculation of its harmonic spectrum, by frozen waves, found no imaginary mode at its own wavevectors.", "The remaining notes are on the crystal's structure and ground state.", "Without spin–orbit coupling, a wide gap in r²SCAN of an oxide of Bi is typically within about 10% of the measured edge of absorption."]}, "run_times": {"this_property": ["Drawing of randomly displaced supercells: 1 s on 4 vCPUs (AMD EPYC).", "r²SCAN single point, 56 runs: from 7 s (56 atoms, 2×2×2 k-mesh) to 30 s (70 atoms, 9 k-points) on 16 vCPUs, summing to 14 min.", "r²SCAN single point, 48 runs: from 18 s (56 atoms, 2 k-points) to 61 s (42 atoms, 2×2×2 k-mesh) on 4 vCPUs (Intel Xeon), summing to 27 min.", "r²SCAN DFPT permittivity and Born charges with their ground state (14 atoms, 45 k-points, further k-points of its own for the field's response): 15 s on 16 vCPUs (Intel Xeon).", "phono3py, harmonic phonons, after a fit of force constants to given forces (14 atoms, 630 q-points): 74 s on 16 vCPUs (AMD EPYC).", "phono3py, phonon Boltzmann transport by relaxation times with three-phonon scattering, after a fit of force constants to given forces (14 atoms, 630 q-points): 3.4 min on 16 vCPUs (AMD EPYC).", "Together these used 6.9 vCPU-hours."]}}